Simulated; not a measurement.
{"formula": "K2AmCl8", "space_group": "C2/m", "property": "effective masses", "method": {"name": "r²SCAN+rVV10 without spin–orbit coupling or phonons, as the bare bands' conductivity masses, averaged over each edge's carriers at 300 K", "program": "The DFT code and BoltzTraP2 26.3.1"}, "notes": ["A carrier's mass is the harmonic mean over directions.", "The distance to the next band is the least at one k-point, among the states within 0.1 eV of the edge.", "A density-of-states mass is that of one band with both spins which would hold as many carriers.", "The moments are held in their order, which a real crystal may have lost at 300 K. Another order, even of nearly the same energy, can halve or double a heavy mass.", "Values are capped at 50 mₑ. A heavier mass is only rough, and the interpolation's noise can make it far too light.", "In reality an actinide's 5f bands are much changed by spin–orbit coupling and by correlation, which are left out, so the figures for any edge that is made of them are only a rough guide.", "Coordinates of k are in the reciprocal axes of the conventional cell.", "The remaining notes are on the crystal's structure and ground state.", "Nearly all the compounds of Am from which the hull is built are copies of like elements' compounds, so a missing competing phase is likelier than usual.", "A partly filled 5f shell has several states in r²SCAN, and a calculation can end in one that is up to 0.1 eV per atom above the lowest, with another gap and another ranking of the magnetic orders. In our tests against measurement, r²SCAN bound trivalent americium too weakly, by about 0.8 eV for each Am atom, and tetravalent by 0.4. So it can make americium divalent where it really isn't.", "r²SCAN puts the filled 5f levels of americium too high and the empty ones too low, so the real gap may be much wider than r²SCAN's, as it was by 1.5 to 2 eV in our tests of three dioxides.", "r²SCAN+rVV10 can choose the wrong magnetic order, or give one to a crystal that really has none."], "caution": "Some of these results are doubtful; see the notes after them.", "structure": {"cell": {"a": 10.674, "b": 8.844, "c": 7.969, "beta": 113.09}, "sites": [["K", "4i", 0.2489, 0, 0.6185], ["Am", "2a", 0, 0, 0], ["Cl", "4i", 0.2412, 0, 0.998], ["Cl", "4i", 0.4254, 0, 0.3706], ["Cl", "8j", 0.0818, 0.1936, 0.2701]], "relaxed_in": "r²SCAN+rVV10", "starting_structure": "a guess, made by putting other elements into another crystal's structure, with its cell estimated from like compounds, by learned potentials and a fit to DFT's volumes"}, "values": {"electron_mass_mₑ": 46, "electron_masses_by_direction_mₑ": {"along b": 30, "at 11° from the normal to the ab plane": "over 50", "at 11° from a": "over 50"}, "electron_density_of_states_mass_mₑ": 14, "effective_density_of_conduction_states_at_300_K_per_cm3": 1.3e+21, "conduction_bottom_at": "zone-boundary point k = (0.5, 0.5, 0)", "distance_to_the_next_conduction_band_of_its_spin_eV": 0.0, "distance_to_the_conduction_bottom_of_the_other_spin_eV": 2.18, "hole_mass_mₑ": 4.6, "hole_masses_by_direction_mₑ": {"at 12° from [101]": 2.1, "at 6° from [10−1]": 11, "along b": 12}, "hole_density_of_states_mass_mₑ": 6.5, "effective_density_of_valence_states_at_300_K_per_cm3": 4.1e+20, "valence_top_at": "near k = (0.41, 0, −0.07)", "distance_to_the_next_valence_band_of_its_spin_eV": 0.0, "distance_to_the_valence_top_of_the_other_spin_eV": 0.17}, "ground_state": {"method": "r²SCAN+rVV10", "program": "dft", "energy_above_hull_meV_per_atom": 72, "magnetic_order": "ferromagnetic", "kind_of_order_is_decided_in_this_method": false}, "notes_on_the_results": {"notes": ["Electrons, whose edge lies at the zone-boundary point k = (0.5, 0.5, 0): 30.4 mₑ along b, 50 at 11° from the normal to the ab plane and 77 at 11° from a, with a harmonic mean of 45.6. Their density-of-states mass, that of one band with both spins which would hold as many carriers as all their valleys do, is 14.2 mₑ. At the edge's own wavevector, the next band of its spin lies 0.08 eV higher. Among the states within 0.1 eV of the edge, that vertical distance falls to zero. The other spin's edge lies about 2.18 eV higher.", "The valence band comes within 0.02 eV of its top at the zone-boundary point k = (0.5, 0.5, 0) too.", "HSE06 puts the valence top at zone-boundary point k = (0, 0, 0.5), so the holes' masses may differ from these.", "The gap of these bands, 0.79 eV, is well under HSE06's, 1.81, so their edges may be other states than the real ones, or have other shapes.", "The remaining notes are on the crystal's structure and ground state.", "The ground state's moments on americium are the spins alone, without the orbital moments that spin–orbit coupling brings. The real moments on americium, and their order, may be quite different, or they may vanish.", "The magnetic order is undecided, since the lowest states are too close to rank with confidence."], "on_the_method": {"known_error": "We have no test on magnets or on bands as narrow as its electrons' and holes', whose masses depend strongly on the functional, and whose real carriers often hop as small polarons."}}, "run_times": {"this_property": ["r²SCAN+rVV10 single point with band energies, 6 runs (11 atoms, 144 k-points, spin-polarised): from 33 s (bands at 292 k-points) to 2.2 min (bands at 320 k-points) on 16 vCPUs, summing to 8.5 min.", "BoltzTraP2, band interpolation and Boltzmann transport (11 atoms, 9 bands, 550 irreducible k-points): 6 s on 4 vCPUs (AMD EPYC).", "Together these used 2.3 vCPU-hours."]}}